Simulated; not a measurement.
{"material": "amorphous Hf₅₆Ta₄₄ oxide", "family": "amorphous high-κ oxides", "design": {"base": "Hf", "second": "Ta", "second_percent": 44, "third": null, "third_percent": 0, "fourth": null, "fourth_percent": 0, "nitrogen": 0}, "nominal_atomic_percent": {"Hf": 17.39, "O": 68.94, "Ta": 13.66}, "method": "One cell of this glass, which learned potentials quenched from the melt and DFT then relaxed. One cell's values scatter about the glass's. Springs kept the hot anions from pairing. So fast a quench leaves more disorder than a real glass has, and the composition may really crystallise or unmix. VASP then calculated the cells in r²SCAN+rVV10 at one k-point, without spin. A cell counts as relaxed if no force is over 0.15 eV/Å. A learned potential proposes how the ions follow a strain or a field, and directions in which it slides are pinned. That can leave one cell's modulus a fifth too high. The moduli are Voigt's averages, an upper bound. Neighbours are counted within 1.32 times the cation's usual distance to its three nearest anions, and their means are over the cations. The mean bond length averages each kind of bond's median. The formation energy is from the elements' crystals and molecules, whose runs had their own cutoff and k-meshes, with no correction. The electrons' responses are plain r²SCAN's. The spectrum is of independent electrons on a finer mesh, with the empty bands raised by HSE06's shift. Tauc's line is fitted where α is 30,000 to 200,000 per cm, and no gap is given where it ends well below the cells' lowest transitions. The index is at 633 nm, from ε∞ in a finite field, with that spectrum's dispersion.", "check_against_measurements": {"summary": "Against measurements on dense films and bulk glasses of oxides and oxynitrides, this method's mean error, and its root-mean-square error in a change, were: density 1% low and 5% (45 cases); Young's modulus 18% low and 21% (29 cases); index 1% high and 3% (34 cases); dielectric constant κ 3% low and 37% (76 cases); Tauc gap 13% low and 23% (31 cases, and 1 with no value). Over amorphous materials of all sorts, they were 1% high and 2% for 50 bond lengths, and 1% high and 13% for 53 coordination numbers. No formation energy or thermal conductivity was compared.", "properties": {"density": {"bar": "met", "least_change_taken_as_resolved": "12%"}, "Young's modulus": {"bar": "missed, with an error in a change of 21% (23% among films), against a bar of 11% and 64% for predicting no change", "least_change_taken_as_resolved": "26%"}, "refractive index": {"bar": "missed, with an error in a change of 4.1% among films, against a bar of 3.5% and 19% for predicting no change", "least_change_taken_as_resolved": "7%"}, "dielectric constant κ": {"bar": "missed, with an error in a change of 37% (45% among films), against a bar of 15% and 90% for predicting no change", "least_change_taken_as_resolved": "57%"}, "Tauc gap": {"bar": "missed, with an error in a change of 23%, against a bar of 9% and 39% for predicting no change", "least_change_taken_as_resolved": "26%"}, "mean bond length": {"bar": "missed, with an error in a change of 2.7% among films, against a bar of 2% and 22% for predicting no change", "least_change_taken_as_resolved": "4%"}, "mean coordination number": {"bar": "missed, with an error in a change of 13% (15% among films), against a bar of 10% and 69% for predicting no change", "least_change_taken_as_resolved": "17%"}}}, "atoms_in_the_cell": {"Hf": 18, "O": 71, "Ta": 14}, "density_g_per_cm3": 8.218, "youngs_modulus_gpa": 87.174, "mean_coordination": 5.844, "mean_bond_length_angstrom": 2.035, "formation_energy_ev_per_atom": -3.375, "static_dielectric_constant": 16.721, "refractive_index": 2.043, "tauc_gap_ev": 4.923, "bulk_modulus_gpa": 76.159, "shear_modulus_gpa": 33.292, "electronic_dielectric_constant": 4.033, "hse06_gap_between_levels_at_gamma_ev": 4.886, "failures": [], "structure_from_the_learned_potential": {"cubic_cell_side_angstrom": 11.183, "positions_angstrom": {"Hf": [[6.775, 3.67, 0.625], [7.953, 6.72, 7.632], [6.044, 8.895, 2.594], [5.635, 4.278, 3.631], [1.02, 10.854, 2.178], [3.555, 9.087, 10.83], [5.095, 5.939, 9.074], [10.448, 1.974, 11.097], [5.694, 7.094, 5.285], [2.858, 3.827, 2.11], [9.553, 10.729, 4.732], [3.961, 10.605, 4.59], [9.409, 4.306, 2.175], [6.643, 10.2, 7.042], [4.727, 6.337, 1.204], [2.548, 7.659, 3.392], [7.753, 6.885, 10.897], [10.899, 8.722, 7.542]], "O": [[7.702, 6.005, 5.652], [2.287, 4.867, 6.304], [8.811, 0.532, 3.145], [4.937, 10.667, 6.343], [0.045, 10.222, 6.346], [9.804, 3.264, 9.598], [4.703, 7.051, 7.318], [1.45, 7.741, 7.224], [6.061, 5.376, 10.839], [4.082, 8.308, 1.872], [0.753, 5.031, 9.362], [2.864, 4.774, 0.151], [2.859, 0.285, 2.835], [4.474, 7.312, 10.514], [3.859, 3.4, 3.717], [6.827, 3.051, 4.752], [8.477, 5.004, 0.294], [6.397, 0.18, 8.696], [10.854, 3.949, 0.68], [8.703, 2.519, 1.094], [0.294, 1.311, 1.448], [4.943, 10.437, 0.24], [9.976, 1.192, 5.978], [9.192, 9.8, 8.338], [6.177, 1.608, 1.456], [10.509, 4.908, 5.624], [7.379, 10.062, 1.652], [7.439, 7.917, 3.894], [9.529, 3.128, 3.808], [1.107, 6.546, 4.353], [11.178, 0.33, 9.946], [5.029, 4.281, 1.606], [8.852, 0.425, 11.05], [6.793, 7.334, 9.21], [1.117, 3.965, 3.179], [9.587, 6.051, 3.207], [2.708, 0.843, 5.401], [5.181, 8.852, 4.439], [2.029, 7.765, 11.054], [1.535, 2.467, 10.045], [4.293, 3.768, 9.135], [10.49, 6.582, 0.393], [9.184, 6.229, 9.213], [3.558, 6.971, 5.136], [6.539, 7.433, 1.21], [10.783, 9.874, 0.769], [3.774, 1.142, 9.555], [5.34, 4.969, 5.607], [6.897, 8.224, 6.717], [8.625, 8.694, 10.873], [3.027, 5.915, 2.34], [11.11, 8.721, 9.666], [5.646, 2.418, 7.203], [9.88, 8.804, 4.263], [2.425, 10.819, 0.467], [0.644, 2.761, 5.687], [6.589, 2.573, 10.121], [1.092, 8.563, 2.212], [8.498, 3.488, 6.863], [1.48, 0.81, 7.757], [5.481, 6.296, 3.332], [9.646, 7.473, 6.588], [2.504, 9.345, 4.418], [2.644, 9.905, 9.233], [7.405, 4.291, 2.487], [5.223, 10.87, 2.952], [0.329, 0.168, 4.06], [3.507, 2.204, 1.032], [6.665, 5.128, 7.954], [3.042, 5.821, 8.684], [7.846, 10.757, 5.673]], "Ta": [[4.192, 0.531, 1.447], [2.478, 4.112, 9.711], [1.944, 0.457, 9.519], [5.435, 1.754, 8.964], [6.634, 3.795, 6.439], [0.35, 8.108, 0.449], [9.819, 3.036, 5.6], [7.847, 0.653, 1.575], [0.972, 0.81, 5.878], [1.038, 4.779, 4.866], [9.656, 10.04, 10.149], [2.854, 6.592, 6.887], [9.007, 7.173, 4.563], [10.279, 4.936, 10.207]]}}, "structure_relaxed_by_dft": {"cubic_cell_side_angstrom": 11.162, "positions_angstrom": {"Hf": [[6.761, 3.666, 0.625], [7.936, 6.709, 7.613], [6.034, 8.887, 2.564], [5.626, 4.265, 3.618], [1.02, 10.822, 2.181], [3.544, 9.058, 10.831], [5.089, 5.929, 9.056], [10.44, 1.964, 11.061], [5.678, 7.089, 5.261], [2.835, 3.831, 2.092], [9.554, 10.715, 4.737], [3.966, 10.59, 4.601], [9.408, 4.294, 2.166], [6.668, 10.168, 7.063], [4.71, 6.32, 1.197], [2.544, 7.66, 3.396], [7.747, 6.863, 10.878], [10.877, 8.709, 7.531]], "O": [[7.682, 5.995, 5.633], [2.285, 4.856, 6.293], [8.821, 0.539, 3.146], [4.954, 10.615, 6.354], [0.029, 10.208, 6.333], [9.781, 3.24, 9.562], [4.698, 7.036, 7.299], [1.441, 7.74, 7.22], [6.053, 5.369, 10.819], [4.055, 8.295, 1.849], [0.757, 5.007, 9.322], [2.87, 4.784, 0.139], [2.862, 0.265, 2.826], [4.459, 7.301, 10.485], [3.825, 3.418, 3.714], [6.814, 3.025, 4.742], [8.463, 4.974, 0.282], [6.404, 0.168, 8.714], [10.845, 3.932, 0.664], [8.691, 2.517, 1.094], [0.293, 1.303, 1.445], [4.946, 10.403, 0.27], [9.963, 1.198, 5.975], [9.121, 9.752, 8.318], [6.156, 1.625, 1.483], [10.485, 4.913, 5.617], [7.382, 10.05, 1.647], [7.413, 7.917, 3.884], [9.522, 3.126, 3.795], [1.099, 6.55, 4.36], [11.141, 0.309, 9.909], [5.009, 4.271, 1.6], [8.834, 0.426, 11.036], [6.783, 7.327, 9.194], [1.088, 3.971, 3.147], [9.565, 6.041, 3.188], [2.726, 0.87, 5.39], [5.134, 8.823, 4.393], [2.008, 7.752, 11.045], [1.519, 2.445, 10.042], [4.3, 3.752, 9.125], [10.455, 6.545, 0.391], [9.164, 6.215, 9.188], [3.557, 6.951, 5.116], [6.517, 7.427, 1.191], [10.757, 9.867, 0.769], [3.773, 1.131, 9.554], [5.337, 4.969, 5.586], [6.883, 8.205, 6.686], [8.636, 8.658, 10.881], [3.013, 5.907, 2.341], [11.085, 8.713, 9.642], [5.637, 2.393, 7.187], [9.874, 8.793, 4.248], [2.407, 10.809, 0.453], [0.641, 2.771, 5.687], [6.598, 2.563, 10.11], [1.09, 8.562, 2.21], [8.482, 3.51, 6.87], [1.49, 0.793, 7.752], [5.469, 6.287, 3.307], [9.626, 7.467, 6.571], [2.487, 9.342, 4.43], [2.664, 9.869, 9.213], [7.395, 4.285, 2.481], [5.231, 10.87, 2.964], [0.343, 0.177, 4.058], [3.48, 2.206, 1.025], [6.647, 5.121, 7.939], [3.044, 5.797, 8.658], [7.84, 10.731, 5.663]], "Ta": [[4.201, 0.546, 1.457], [2.475, 4.095, 9.682], [1.946, 0.438, 9.526], [5.434, 1.747, 8.955], [6.618, 3.789, 6.428], [0.321, 8.094, 0.447], [9.791, 3.044, 5.594], [7.842, 0.67, 1.59], [0.985, 0.822, 5.869], [1.039, 4.768, 4.851], [9.618, 10.032, 10.126], [2.847, 6.586, 6.867], [8.991, 7.166, 4.553], [10.259, 4.918, 10.178]]}}, "run_times": ["melt and quench on the learned potential PET-MAD-S 1.6, 5 runs (100 to 103 atoms): 4,018 to 9,391 s each on 4 vCPUs (AMD EPYC, Intel Xeon).", "r²SCAN+rVV10 relaxation in VASP, 6 runs (100 to 103 atoms): 457 to 1,169 s each on 16 vCPUs (AMD EPYC, Intel Xeon).", "r²SCAN response to a field in VASP, 4 runs (100 to 103 atoms): 1,291 to 4,240 s each on 16 vCPUs (AMD EPYC, Intel Xeon).", "r²SCAN+rVV10 force constants in VASP, 4 runs (100 to 103 atoms): 570 to 1,103 s each on 16 vCPUs (AMD EPYC, Intel Xeon).", "r²SCAN+rVV10 elastic constants in VASP, 6 runs (100 to 103 atoms): 937 to 2,119 s each on 16 vCPUs (AMD EPYC, Intel Xeon).", "HSE06 levels in VASP, 4 runs (100 to 103 atoms): 231 to 431 s each on 16 vCPUs (AMD EPYC, Intel Xeon).", "r²SCAN optical spectrum in VASP, 4 runs (100 to 103 atoms): 544 to 1,282 s each on 16 vCPUs (AMD EPYC, Intel Xeon).", "melt and quench on the learned potential PET-MAD-S 1.6 (with VASP's single points, to correct its pressure) (103 atoms): 4,608 s on 4 vCPUs (Intel Xeon)."]}